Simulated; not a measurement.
{"series": "The ions of HfCpX2, in the gas", "what_changes": "the ligand X", "about": "These values are gathered from the members' own records, and the series may have further members that aren't given here. A pair of members is compared in the methods that have both. The methods disagree on it if two put it in opposite orders, each by more than any stated margin, and it's otherwise too close to tell if one is within that margin. Signs are counted likewise. A percentage is null where the mean size is within the margin. Agreement between methods doesn't show that they're right.", "quantities": [{"quantity": "the vertical ionisation energy, in eV", "methods_and_checks": ["Single points in PySCF, in a triple-zeta basis with diffuse functions (quadruple zeta for CCSD(T)), on ωB97X-D3(BJ) structures, with a shared spin–orbit shift and, unless the value is vertical, zero-point energy. A member may never have been made. The check that follows covers only the members that are marked as within it. On 24 measured vertical ionisation energies of transition metals' compounds (d⁰ and d¹⁰ halides and oxides, metallocenes and two carbonyls), ωB97M-V is off by a mean of 0.22 eV (2.3%), which passes the limit of 5% that was set beforehand, as do its trends."], "members": [{"member": "HfCpH2 (X = H)", "ωB97M-V": 6.61, "PBE0-D3(BJ)": 6.67, "r²SCAN-D4": 6.8, "B2GP-PLYP-D3(BJ)": 6.61, "CCSD(T)": 6.64}, {"member": "HfCpMe2 (X = Me)", "ωB97M-V": 6.16, "PBE0-D3(BJ)": 6.2, "r²SCAN-D4": 6.31, "B2GP-PLYP-D3(BJ)": 6.18, "CCSD(T)": 6.22}, {"member": "HfCpF2 (X = F)", "ωB97M-V": 6.81, "PBE0-D3(BJ)": 6.88, "r²SCAN-D4": 6.97, "B2GP-PLYP-D3(BJ)": 6.83, "CCSD(T)": 6.85}, {"member": "HfCpCl2 (X = Cl)", "ωB97M-V": 6.82, "PBE0-D3(BJ)": 6.85, "r²SCAN-D4": 6.92, "B2GP-PLYP-D3(BJ)": 6.79, "CCSD(T)": 6.84}, {"member": "HfCpBr2 (X = Br)", "ωB97M-V": 6.77, "PBE0-D3(BJ)": 6.76, "r²SCAN-D4": 6.84, "B2GP-PLYP-D3(BJ)": 6.7, "CCSD(T)": 6.76}, {"member": "HfCp(NH2)2 (X = NH2, amido)", "ωB97M-V": 5.75, "PBE0-D3(BJ)": 5.81, "r²SCAN-D4": 5.9, "B2GP-PLYP-D3(BJ)": 5.76, "CCSD(T)": 5.8}, {"member": "HfCp(NMe2)2 (X = NMe2, dimethylamido)", "ωB97M-V": 5.42, "PBE0-D3(BJ)": 5.45, "r²SCAN-D4": 5.53, "B2GP-PLYP-D3(BJ)": 5.36}, {"member": "HfCp(OH)2 (X = OH, hydroxo)", "ωB97M-V": 5.9, "PBE0-D3(BJ)": 5.96, "r²SCAN-D4": 6.05, "B2GP-PLYP-D3(BJ)": 5.9, "CCSD(T)": 5.94}, {"member": "HfCp(OMe)2 (X = OMe, methoxo)", "ωB97M-V": 5.72, "PBE0-D3(BJ)": 5.77, "r²SCAN-D4": 5.85, "B2GP-PLYP-D3(BJ)": 5.68}], "agreement": {"margin": 0.05, "all methods": {"on_each_member's_sign": {"agree": 9, "disagree": 0}, "on_each_pair's_order": {"agree": 31, "disagree": 0, "too_close_to_tell": 5}}, "PBE0-D3(BJ) against ωB97M-V": {"on_each_member's_sign": {"agree": 9, "disagree": 0}, "on_each_pair's_order": {"agree": 32, "disagree": 0, "too_close_to_tell": 4}, "mean_difference": 0.0433, "mean_absolute_difference_as_percent_of_the_mean_size": 0.7, "mean_absolute_difference_in_changes_between_members_as_percent_of_their_mean_size": 4.2}, "r²SCAN-D4 against ωB97M-V": {"on_each_member's_sign": {"agree": 9, "disagree": 0}, "on_each_pair's_order": {"agree": 31, "disagree": 0, "too_close_to_tell": 5}, "mean_difference": 0.134, "mean_absolute_difference_as_percent_of_the_mean_size": 2.2, "mean_absolute_difference_in_changes_between_members_as_percent_of_their_mean_size": 6.5}, "B2GP-PLYP-D3(BJ) against ωB97M-V": {"on_each_member's_sign": {"agree": 9, "disagree": 0}, "on_each_pair's_order": {"agree": 32, "disagree": 0, "too_close_to_tell": 4}, "mean_difference": -0.0167, "mean_absolute_difference_as_percent_of_the_mean_size": 0.4, "mean_absolute_difference_in_changes_between_members_as_percent_of_their_mean_size": 6.3}, "CCSD(T) against ωB97M-V": {"on_each_member's_sign": {"agree": 7, "disagree": 0}, "on_each_pair's_order": {"agree": 18, "disagree": 0, "too_close_to_tell": 3}, "mean_difference": 0.0329, "mean_absolute_difference_as_percent_of_the_mean_size": 0.6, "mean_absolute_difference_in_changes_between_members_as_percent_of_their_mean_size": 5.0}}}, {"quantity": "the adiabatic ionisation energy, in eV", "methods_and_checks": ["Single points in PySCF, in a triple-zeta basis with diffuse functions (quadruple zeta for CCSD(T)), on ωB97X-D3(BJ) structures, with a shared spin–orbit shift and, unless the value is vertical, zero-point energy. A member may never have been made. Each ion has the lowest form that any start reached. Other isomers weren't searched for, and may lie lower. The check that follows covers only the members that are marked as within it. On 23 measured adiabatic ionisation energies of transition metals' compounds (small oxides, carbonyls, Cp compounds and three monofluorides), ωB97M-V is off by a mean of 0.22 eV (2.9%), which passes the limit of 5% that was set beforehand, as do its trends."], "members": [{"member": "HfCpH2 (X = H)", "ωB97M-V": 6.32, "PBE0-D3(BJ)": 6.3, "r²SCAN-D4": 6.4, "B2GP-PLYP-D3(BJ)": 6.32, "CCSD(T)": 6.37}, {"member": "HfCpMe2 (X = Me)", "ωB97M-V": 5.93, "PBE0-D3(BJ)": 5.89, "r²SCAN-D4": 5.96, "B2GP-PLYP-D3(BJ)": 5.92, "CCSD(T)": 6.0}, {"member": "HfCpF2 (X = F)", "ωB97M-V": 6.69, "PBE0-D3(BJ)": 6.74, "r²SCAN-D4": 6.82, "B2GP-PLYP-D3(BJ)": 6.73, "CCSD(T)": 6.76}, {"member": "HfCpCl2 (X = Cl)", "ωB97M-V": 6.72, "PBE0-D3(BJ)": 6.74, "r²SCAN-D4": 6.81, "B2GP-PLYP-D3(BJ)": 6.71, "CCSD(T)": 6.77}, {"member": "HfCpBr2 (X = Br)", "ωB97M-V": 6.69, "PBE0-D3(BJ)": 6.67, "r²SCAN-D4": 6.75, "B2GP-PLYP-D3(BJ)": 6.64, "CCSD(T)": 6.71}, {"member": "HfCp(NH2)2 (X = NH2, amido)", "ωB97M-V": 5.47, "PBE0-D3(BJ)": 5.52, "r²SCAN-D4": 5.59, "B2GP-PLYP-D3(BJ)": 5.5, "CCSD(T)": 5.56}, {"member": "HfCp(NMe2)2 (X = NMe2, dimethylamido)", "ωB97M-V": 5.22, "PBE0-D3(BJ)": 5.22, "r²SCAN-D4": 5.27, "B2GP-PLYP-D3(BJ)": 5.16}, {"member": "HfCp(OH)2 (X = OH, hydroxo)", "ωB97M-V": 5.81, "PBE0-D3(BJ)": 5.86, "r²SCAN-D4": 5.95, "B2GP-PLYP-D3(BJ)": 5.84, "CCSD(T)": 5.89}, {"member": "HfCp(OMe)2 (X = OMe, methoxo)", "ωB97M-V": 5.59, "PBE0-D3(BJ)": 5.65, "r²SCAN-D4": 5.72, "B2GP-PLYP-D3(BJ)": 5.57}], "agreement": {"margin": 0.05, "all methods": {"on_each_member's_sign": {"agree": 9, "disagree": 0}, "on_each_pair's_order": {"agree": 32, "disagree": 0, "too_close_to_tell": 4}}, "PBE0-D3(BJ) against ωB97M-V": {"on_each_member's_sign": {"agree": 9, "disagree": 0}, "on_each_pair's_order": {"agree": 32, "disagree": 0, "too_close_to_tell": 4}, "mean_difference": 0.0167, "mean_absolute_difference_as_percent_of_the_mean_size": 0.6, "mean_absolute_difference_in_changes_between_members_as_percent_of_their_mean_size": 6.5}, "r²SCAN-D4 against ωB97M-V": {"on_each_member's_sign": {"agree": 9, "disagree": 0}, "on_each_pair's_order": {"agree": 32, "disagree": 0, "too_close_to_tell": 4}, "mean_difference": 0.0922, "mean_absolute_difference_as_percent_of_the_mean_size": 1.5, "mean_absolute_difference_in_changes_between_members_as_percent_of_their_mean_size": 7.0}, "B2GP-PLYP-D3(BJ) against ωB97M-V": {"on_each_member's_sign": {"agree": 9, "disagree": 0}, "on_each_pair's_order": {"agree": 33, "disagree": 0, "too_close_to_tell": 3}, "mean_difference": -0.00556, "mean_absolute_difference_as_percent_of_the_mean_size": 0.5, "mean_absolute_difference_in_changes_between_members_as_percent_of_their_mean_size": 6.1}, "CCSD(T) against ωB97M-V": {"on_each_member's_sign": {"agree": 7, "disagree": 0}, "on_each_pair's_order": {"agree": 18, "disagree": 0, "too_close_to_tell": 3}, "mean_difference": 0.0614, "mean_absolute_difference_as_percent_of_the_mean_size": 1.0, "mean_absolute_difference_in_changes_between_members_as_percent_of_their_mean_size": 4.6}}}, {"quantity": "the adiabatic electron affinity, in eV", "methods_and_checks": ["Single points in PySCF, in a triple-zeta basis with diffuse functions (quadruple zeta for CCSD(T)), on ωB97X-D3(BJ) structures, with a shared spin–orbit shift and, unless the value is vertical, zero-point energy. A member may never have been made. Each ion has the lowest form that any start reached. Other isomers weren't searched for, and may lie lower. The check that follows covers only the members that are marked as within it. On 36 measured adiabatic electron affinities of transition metals' compounds (mostly oxides and carbonyls, with only two halides), ωB97M-V is off by a mean of 0.20 eV (9.8%), which passes the limit of 12% that was set beforehand, as do its trends."], "members": [{"member": "HfCpH2 (X = H)", "note": "The methods disagree on the spin of HfCpH2⁻: the triplet is lower in PBE0-D3(BJ) and r²SCAN-D4, by up to 0.13 eV. The relaxed HfCpH2⁻ is taken as the singlet in every method.", "ωB97M-V": 0.37, "PBE0-D3(BJ)": 0.38, "r²SCAN-D4": 0.39, "B2GP-PLYP-D3(BJ)": 0.43, "CCSD(T)": 0.52}, {"member": "HfCpMe2 (X = Me)", "ωB97M-V": 0.25, "PBE0-D3(BJ)": 0.25, "r²SCAN-D4": 0.25, "B2GP-PLYP-D3(BJ)": 0.38, "CCSD(T)": 0.48}, {"member": "HfCpF2 (X = F)", "ωB97M-V": 0.47, "PBE0-D3(BJ)": 0.43, "r²SCAN-D4": 0.4, "B2GP-PLYP-D3(BJ)": 0.55, "CCSD(T)": 0.62}, {"member": "HfCpCl2 (X = Cl)", "note": "The methods disagree on the spin of HfCpCl2⁻: the triplet is lower in r²SCAN-D4, by up to 0.02 eV. The relaxed HfCpCl2⁻ is taken as the singlet in every method.", "ωB97M-V": 0.72, "PBE0-D3(BJ)": 0.68, "r²SCAN-D4": 0.66, "B2GP-PLYP-D3(BJ)": 0.78, "CCSD(T)": 0.85}, {"member": "HfCpBr2 (X = Br)", "note": "The methods disagree on the spin of HfCpBr2⁻: the triplet is lower in PBE0-D3(BJ) and r²SCAN-D4, by up to 0.10 eV. The relaxed HfCpBr2⁻ is taken as the singlet in every method.", "ωB97M-V": 0.82, "PBE0-D3(BJ)": 0.77, "r²SCAN-D4": 0.75, "B2GP-PLYP-D3(BJ)": 0.86, "CCSD(T)": 0.94}, {"member": "HfCp(NH2)2 (X = NH2, amido)", "note": "The lowest form found of HfCp(NH2)2⁻ doesn't hold its electron in ωB97M-V."}, {"member": "HfCp(NMe2)2 (X = NMe2, dimethylamido)", "note": "In ωB97M-V the anion lies above the neutral and a free electron, so it's at best metastable. HfCp(NMe2)2⁻ holds its electron so weakly that more diffuse functions might bind it markedly more.", "ωB97M-V": -0.02, "PBE0-D3(BJ)": 0.01, "r²SCAN-D4": 0.03, "B2GP-PLYP-D3(BJ)": 0.12}, {"member": "HfCp(OH)2 (X = OH, hydroxo)", "ωB97M-V": 0.06, "PBE0-D3(BJ)": 0.08, "r²SCAN-D4": 0.06, "B2GP-PLYP-D3(BJ)": 0.17, "CCSD(T)": 0.25}, {"member": "HfCp(OMe)2 (X = OMe, methoxo)", "note": "In ωB97M-V the anion lies above the neutral and a free electron, so it's at best metastable. HfCp(OMe)2⁻ holds its electron so weakly that more diffuse functions might bind it markedly more.", "ωB97M-V": -0.01, "PBE0-D3(BJ)": 0.0, "r²SCAN-D4": -0.01, "B2GP-PLYP-D3(BJ)": 0.11}], "agreement": {"margin": 0.05, "all methods": {"on_each_member's_sign": {"agree": 6, "disagree": 0, "too_close_to_tell": 2}, "on_each_pair's_order": {"agree": 24, "disagree": 0, "too_close_to_tell": 4}}, "PBE0-D3(BJ) against ωB97M-V": {"on_each_member's_sign": {"agree": 6, "disagree": 0, "too_close_to_tell": 2}, "on_each_pair's_order": {"agree": 26, "disagree": 0, "too_close_to_tell": 2}, "mean_difference": -0.0075, "mean_absolute_difference_as_percent_of_the_mean_size": 7.4, "mean_absolute_difference_in_changes_between_members_as_percent_of_their_mean_size": 9.4}, "r²SCAN-D4 against ωB97M-V": {"on_each_member's_sign": {"agree": 6, "disagree": 0, "too_close_to_tell": 2}, "on_each_pair's_order": {"agree": 25, "disagree": 0, "too_close_to_tell": 3}, "mean_difference": -0.0162, "mean_absolute_difference_as_percent_of_the_mean_size": 9.9, "mean_absolute_difference_in_changes_between_members_as_percent_of_their_mean_size": 13.5}, "B2GP-PLYP-D3(BJ) against ωB97M-V": {"on_each_member's_sign": {"agree": 6, "disagree": 0, "too_close_to_tell": 2}, "on_each_pair's_order": {"agree": 25, "disagree": 0, "too_close_to_tell": 3}, "mean_difference": 0.0925, "mean_absolute_difference_as_percent_of_the_mean_size": 27.2, "mean_absolute_difference_in_changes_between_members_as_percent_of_their_mean_size": 11.6}, "CCSD(T) against ωB97M-V": {"on_each_member's_sign": {"agree": 6, "disagree": 0}, "on_each_pair's_order": {"agree": 14, "disagree": 0, "too_close_to_tell": 1}, "mean_difference": 0.162, "mean_absolute_difference_as_percent_of_the_mean_size": 36.1, "mean_absolute_difference_in_changes_between_members_as_percent_of_their_mean_size": 13.7}}}, {"quantity": "the peak of the total cross section for ionisation by electrons, in Å²", "methods_and_checks": ["The binary-encounter-Bethe (BEB) model, on PySCF's Hartree–Fock orbitals with its threshold moved to DFT's ionisation energy, or on G₀W₀'s levels from ωB97X-D3(BJ). Both have core potentials beyond Ne. On 1 measured peak cross section of a transition metal's compound, BEB on Hartree–Fock's levels is off by 0.30 Å² (2.0%), but that is too few to judge."], "members": [{"member": "HfCpH2 (X = H)", "BEB on Hartree–Fock's levels": 16.3, "BEB on G₀W₀'s levels": 18.1}, {"member": "HfCpMe2 (X = Me)", "BEB on Hartree–Fock's levels": 21.9, "BEB on G₀W₀'s levels": 24.7}, {"member": "HfCpF2 (X = F)", "BEB on Hartree–Fock's levels": 15.7, "BEB on G₀W₀'s levels": 18.0}, {"member": "HfCpCl2 (X = Cl)", "BEB on Hartree–Fock's levels": 20.6, "BEB on G₀W₀'s levels": 23.3}, {"member": "HfCpBr2 (X = Br)", "BEB on Hartree–Fock's levels": 22.4, "BEB on G₀W₀'s levels": 25.2}, {"member": "HfCp(NH2)2 (X = NH2, amido)", "BEB on Hartree–Fock's levels": 21.0, "BEB on G₀W₀'s levels": 23.9}, {"member": "HfCp(NMe2)2 (X = NMe2, dimethylamido)", "BEB on Hartree–Fock's levels": 31.3, "BEB on G₀W₀'s levels": 36.0}, {"member": "HfCp(OH)2 (X = OH, hydroxo)", "BEB on Hartree–Fock's levels": 18.8, "BEB on G₀W₀'s levels": 21.7}, {"member": "HfCp(OMe)2 (X = OMe, methoxo)", "BEB on Hartree–Fock's levels": 23.9, "BEB on G₀W₀'s levels": 27.4}], "agreement": {"BEB on G₀W₀'s levels against BEB on Hartree–Fock's levels": {"on_each_member's_sign": {"agree": 9, "disagree": 0}, "on_each_pair's_order": {"agree": 36, "disagree": 0}, "mean_difference": 2.93, "mean_absolute_difference_as_percent_of_the_mean_size": 13.8, "mean_absolute_difference_in_changes_between_members_as_percent_of_their_mean_size": 16.8}}}, {"quantity": "the mean static electronic polarisability, in Å³", "methods_and_checks": ["ωB97M-V without its VV10 term, in PySCF, with all electrons in x2c-TZVPPall and diffuse functions. The polarisability is the electronic part alone, from the dipole in small static fields. The check that follows covers only the members that are marked as within it. On 16 measured polarisabilities (of hydrides, halides, three metallocenes and OsO4), ωB97M-V is off by a mean of 0.31 Å³ (3.6%), which passes the limit of 6% that was set beforehand, as do its trends."], "members": [{"member": "HfCpH2 (X = H)", "ωB97M-V": 15.3}, {"member": "HfCpMe2 (X = Me)", "ωB97M-V": 18.6}, {"member": "HfCpF2 (X = F)", "ωB97M-V": 13.7}, {"member": "HfCpCl2 (X = Cl)", "ωB97M-V": 17.7}, {"member": "HfCpBr2 (X = Br)", "ωB97M-V": 19.9}, {"member": "HfCp(NH2)2 (X = NH2, amido)", "ωB97M-V": 17.7}, {"member": "HfCp(NMe2)2 (X = NMe2, dimethylamido)", "ωB97M-V": 25.2}, {"member": "HfCp(OH)2 (X = OH, hydroxo)", "ωB97M-V": 15.6}, {"member": "HfCp(OMe)2 (X = OMe, methoxo)", "ωB97M-V": 20.0}]}]}